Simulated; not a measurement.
{"formula": "Sm", "space_group": "R-3m", "property": "sound speeds, the Debye temperature, and rough estimates of the thermal conductivity", "method": {"name": "Christoffel's equation for sound, starting from the crystal as relaxed in optB86b-vdW", "program": "VASP 6.6.1", "run_in": "optB86b-vdW", "by_quantity": ["Debye temperature, longitudinal speed of sound, transverse speed of sound: optB86b-vdW, from the elastic constants"], "in_general": "The elastic constants, from strained cells in the ground state's own method, give the speeds and the Debye temperature. Cahill's model gives the conductivity of a glass, and Slack's formula a rough one for the crystal, with no scattering calculated and the anharmonicity guessed from Poisson's ratio. In our test on 51 measured crystals, with r²SCAN's elastic constants, Slack's was typically off by a factor of 2.6, either way. The ground state's own program gives the stresses. Our own scripts fit the elastic constants to them, and apply the published formulas.", "caveats": ["Our PAW files hold the 4f electrons of Sm in the core, as those of a trivalent ion, so its 4f moments and levels are left out unless a method treats that shell by name."]}, "structure": {"cell": {"a": 3.599, "c": 25.975}, "sites": [["Sm", "3a", 0, 0, 0], ["Sm", "6c", 0, 0, 0.2226]], "relaxed_in": "optB86b-vdW", "starting_structure": "a measured one from the Crystallography Open Database"}, "values": {"longitudinal_sound_speed_of_a_polycrystal_in_km/s": 3.04, "shear_sound_speed_of_a_polycrystal_in_km/s": 1.75, "Debye_mean_of_the_sound_speeds_in_km/s": 1.94, "highest_sound_speed_in_any_direction_in_km/s": 3.23, "lowest_sound_speed_in_any_direction_in_km/s": 1.57, "acoustic_impedance_of_a_polycrystal_in_MRayl": 23.4, "Debye_temperature_from_the_elastic_constants_in_K": 181, "least_lattice_thermal_conductivity_at_300_K_by_Cahill's_model_in_W/(m_K)": 0.35, "lattice_thermal_conductivity_at_300_K_by_Slack's_formula_in_W/(m_K)": null}, "notes_on_the_results": {"notes": ["Sound, from the elastic constants by VASP's optB86b-vdW: in a polycrystal 3.04 km/s lengthwise and 1.75 in shear, from a bulk modulus of 39.5 GPa, a shear modulus of 23.7 GPa and a density of 7.71 g/cm³. Its acoustic impedance is 23.4 MRayl.", "The three waves' speeds in km/s are 3.09, 1.85 and 1.57 along a; 3.23, 1.64 and 1.64 along c. Over all directions they range from 1.57 to 3.23.", "Debye temperature: 181 K, from a mean speed of 1.94 km/s, which is over the single crystal's directions and weights the slowest waves most.", "Cahill's model gives 0.35 W/(m K) at 300 K for the conductivity that its lattice would have as a glass, which is roughly the least that it could have.", "In optB86b-vdW it is a metal, whose electrons carry and scatter heat, so Slack's estimate is left out."]}, "run_times": {"this_calculation": ["The learned potential PET-OMat, finite-difference Hessian to precondition DFT's relaxation, 4 runs (3 atoms): 8 to 9 s each on 4 vCPUs (Intel Xeon), summing to 33 s.", "VASP, optB86b-vdW relaxation in a fixed cell for the elastic constants, 4 runs (3 atoms, 21×21×21 k-mesh): from 16 min (2 steps) to 21 min (3 steps) on 16 vCPUs, summing to 76 min.", "Together these used 20 vCPU-hours."]}}